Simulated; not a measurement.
{"formula": "C16H10I2O2", "space_group": "C2/c", "property": "electric field gradients and quadrupole couplings", "method": {"name": "r²SCAN+rVV10", "program": "dft", "known_error": "In our tests on 74 crystals, 83 quadrupole couplings of various elements lay typically 10% from the measured ones, and within 25% four times in five, though small ones can be far off."}, "notes": ["The gradients are for atoms at rest. Vzz is the tensor's principal value of largest size. A coupling is the size of eQVzz/h, for the isotope's tabulated quadrupole moment Q (Stone, IAEA, INDC(NDS)-0833, 2021). A site's number counts its element's sites in the structure's order.", "Spin–orbit coupling is left out, which can move the gradients at and beside I. In our tests it moved some heavy elements' by next to nothing, and Bi's in Bi₂Se₃ by over half.", "Our tests had no ²H. Where water or a CH₃, NH₃ or NH₄ group turns, a measured coupling is an average, and can be far smaller.", "The remaining notes are on the crystal's structure and ground state.", "In a crystal of molecules, the gap in r²SCAN+rVV10 was typically 35 to 45% narrower than by G₀W₀ in our tests."], "structure": {"cell": {"a": 14.956, "b": 7.084, "c": 14.028, "beta": 92.09}, "sites": [["C", "8f", 0.0159, 0.0661, 0.2949], ["C", "8f", 0.027, 0.2431, 0.354], ["C", "8f", 0.1181, 0.3116, 0.377], ["C", "8f", 0.1327, 0.4254, 0.4577], ["C", "8f", 0.1889, 0.2702, 0.318], ["C", "8f", 0.2171, 0.4987, 0.4785], ["C", "8f", 0.213, 0.0397, 0.5814], ["C", "8f", 0.2271, 0.1543, 0.6612], ["H", "8f", 0.0783, 0.4535, 0.5046], ["H", "8f", 0.1471, 0.0187, 0.0654], ["H", "8f", 0.1775, 0.1828, 0.2553], ["H", "8f", 0.1722, 0.1863, 0.707], ["H", "8f", 0.2283, 0.4154, 0.0418], ["O", "8f", 0.0401, 0.3191, 0.1172], ["I", "8f", 0.0483, 0.1758, 0.8749]], "relaxed_in": "r²SCAN+rVV10", "starting_structure": "a measured one from the Crystallography Open Database"}, "values": {"sites": {"C1": {"Vzz_1e21_V_per_m2": -2.25, "asymmetry": 0.67}, "C2": {"Vzz_1e21_V_per_m2": 4.42, "asymmetry": 0.28}, "C3": {"Vzz_1e21_V_per_m2": 2.17, "asymmetry": 0.61}, "C4": {"Vzz_1e21_V_per_m2": 3.51, "asymmetry": 0.14}, "C5": {"Vzz_1e21_V_per_m2": 3.39, "asymmetry": 0.12}, "C6": {"Vzz_1e21_V_per_m2": 3.14, "asymmetry": 0.06}, "C7": {"Vzz_1e21_V_per_m2": 3.63, "asymmetry": 0.03}, "C8": {"Vzz_1e21_V_per_m2": 3.08, "asymmetry": 0.05}, "H1": {"Vzz_1e21_V_per_m2": 2.8, "asymmetry": 0.03, "isotope": "2H", "quadrupole_coupling_size_MHz": 0.193, "highest_NQR_line_MHz": 0.147}, "H2": {"Vzz_1e21_V_per_m2": 2.83, "asymmetry": 0.06, "isotope": "2H", "quadrupole_coupling_size_MHz": 0.196, "highest_NQR_line_MHz": 0.15}, "H3": {"Vzz_1e21_V_per_m2": 2.84, "asymmetry": 0.06, "isotope": "2H", "quadrupole_coupling_size_MHz": 0.196, "highest_NQR_line_MHz": 0.15}, "H4": {"Vzz_1e21_V_per_m2": 2.86, "asymmetry": 0.06, "isotope": "2H", "quadrupole_coupling_size_MHz": 0.198, "highest_NQR_line_MHz": 0.151}, "H5": {"Vzz_1e21_V_per_m2": 2.86, "asymmetry": 0.05, "isotope": "2H", "quadrupole_coupling_size_MHz": 0.198, "highest_NQR_line_MHz": 0.151}, "O": {"Vzz_1e21_V_per_m2": -17.7, "asymmetry": 0.29, "isotope": "17O", "quadrupole_coupling_size_MHz": 11.0, "highest_NQR_line_MHz": 3.24}, "I": {"Vzz_1e21_V_per_m2": 116, "asymmetry": 0.09, "Vzz_axis": "towards a neighbouring C", "isotope": "127I", "quadrupole_coupling_size_MHz": 1934, "highest_NQR_line_MHz": 579}}}, "ground_state": {"method": "r²SCAN+rVV10", "program": "dft", "energy_above_hull_meV_per_atom": 271, "magnetic_order": "none"}, "notes_on_the_results": {"notes": ["Among the atoms of I, Vzz lies along 2 different directions.", "By Löwdin's projections, I's p orbital along the axis of Vzz holds 1.05 electrons, and the two across it 1.92 each on average. These counts move charge from anions to cations, so they compare only between sites with like neighbours, and to about 0.03 electron. In our tests such counts followed large changes of a gradient, but not always those of about 10%.", "The remaining notes are on the crystal's structure and ground state.", "Its volume ends 6% smaller than in the measured structure from which it began. The calculation leaves out thermal and zero-point expansion."]}, "run_times": {"this_property": ["r²SCAN+rVV10 single point with electric field gradients (60 atoms, 72 k-points): 25 s on 16 vCPUs (AMD EPYC).", "r²SCAN+rVV10 single point (60 atoms, 72 k-points): 71 s on 16 vCPUs (Intel Xeon).", "Together these used 26 vCPU-minutes."]}}